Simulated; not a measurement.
{"material": "amorphous As₂₉Se₅₃Te₁₈", "family": "selector and phase-change alloys", "design": {"base": "Se", "second": "As", "second_percent": 29, "third": "Te", "third_percent": 18, "fourth": null, "fourth_percent": 0}, "nominal_atomic_percent": {"As": 29.0, "Se": 53.0, "Te": 18.0}, "method": "One cell of this glass, which learned potentials quenched from the melt and DFT then relaxed. One cell's values scatter about the glass's. The melts were cooled under a load, which was chosen to bring six trial glasses near their measured densities. So fast a quench leaves more disorder than a real glass has, and the composition may really crystallise or unmix. VASP then calculated the cells in r²SCAN+rVV10 at one k-point, without spin. A cell counts as relaxed if no force is over 0.15 eV/Å. A learned potential proposes how the ions follow a strain or a field, and directions in which it slides are pinned. That can leave one cell's modulus a fifth too high. The moduli are Voigt's averages, an upper bound. Neighbours are counted within 0.4 Å of the sum of their covalent radii but not across four-membered rings, and their means are over the atoms. The mean bond length averages each kind of bond's median. The formation energy is from the elements' crystals and molecules, whose runs had their own cutoff and k-meshes, with no correction. The electrons' responses are plain r²SCAN's. The spectrum is of independent electrons on a finer mesh, with the empty bands raised by HSE06's shift. Tauc's line is fitted where α is 100,000 to 400,000 per cm. The index is at 1550 nm, from that spectrum alone. The index leaves out the defects' absorption, below the Tauc gap or under 0.25 eV in r²SCAN. A nearly gapless cell's index can be a fifth from the others'.", "check_against_measurements": {"summary": "Against measurements on chalcogenide films and glasses, this method's mean error, and its root-mean-square error in a change, were: density 3% low and 4% (32 cases, and 1 with no value); Young's modulus 14% low and 20% (32 cases); index 7% high and 11% (18 cases); dielectric constant κ 4% high and 24% (8 cases, and 2 with no value); Tauc gap 22% low and 29% (27 cases). Over amorphous materials of all sorts, they were 1% high and 2% for 50 bond lengths, and 1% high and 13% for 53 coordination numbers. Between like materials the Tauc gap did no better than predicting no change. There were too few cases to judge dielectric constant κ. No formation energy or thermal conductivity was compared.", "properties": {"density": {"bar": "met", "least_change_taken_as_resolved": "10%"}, "Young's modulus": {"bar": "missed, with an error in a change of 20%, against a bar of 13% and 44% for predicting no change", "least_change_taken_as_resolved": "22%"}, "refractive index": {"bar": "missed, with an error in a change of 11%, against a bar of 3.5% and 22% for predicting no change", "least_change_taken_as_resolved": "13%"}, "mean bond length": {"bar": "missed, with an error in a change of 2.7% among films, against a bar of 2% and 22% for predicting no change", "least_change_taken_as_resolved": "4%"}, "mean coordination number": {"bar": "missed, with an error in a change of 13% (15% among films), against a bar of 10% and 69% for predicting no change", "least_change_taken_as_resolved": "17%"}}, "failed": {"Tauc gap, between like materials": "an error in a change of 29%, against a bar of 9% and 24% for predicting no change"}}, "atoms_in_the_cell": {"As": 30, "Se": 54, "Te": 18}, "density_g_per_cm3": 4.748, "youngs_modulus_gpa": 16.938, "mean_coordination": 2.314, "mean_bond_length_angstrom": 2.484, "formation_energy_ev_per_atom": 0.008, "refractive_index": 3.279, "tauc_gap_ev": 1.108, "bulk_modulus_gpa": 13.849, "shear_modulus_gpa": 6.534, "hse06_gap_between_levels_at_gamma_ev": 0.694, "failures": ["It gave no response to a field. Its ε∞ was very uneven or far too large, as a level in the gap can make it, and is left out."], "structure_from_the_learned_potential": {"cubic_cell_side_angstrom": 14.525, "positions_angstrom": {"As": [[10.101, 8.328, 13.331], [8.424, 13.967, 1.427], [0.263, 14.428, 7.196], [3.696, 0.186, 13.285], [13.021, 5.634, 5.093], [9.513, 5.067, 1.774], [1.875, 6.029, 2.355], [6.567, 6.73, 7.35], [9.51, 10.8, 10.507], [6.396, 8.637, 12.05], [1.246, 0.453, 1.505], [5.829, 12.309, 4.486], [11.631, 13.006, 8.422], [12.316, 4.297, 11.251], [7.098, 0.489, 12.788], [6.817, 3.033, 10.113], [10.851, 10.542, 5.637], [1.984, 3.905, 0.861], [5.311, 2.19, 0.482], [0.117, 13.765, 12.341], [13.855, 9.154, 10.682], [13.506, 6.133, 8.685], [5.66, 0.605, 7.633], [11.381, 1.019, 5.964], [2.703, 11.612, 5.946], [6.436, 11.633, 6.794], [0.645, 11.156, 8.395], [5.179, 6.408, 4.15], [12.928, 5.218, 0.358], [3.892, 8.196, 9.413]], "Se": [[3.01, 5.372, 4.355], [1.889, 9.587, 6.982], [9.338, 1.557, 2.204], [4.069, 8.032, 11.886], [0.117, 12.393, 14.413], [1.989, 1.125, 8.375], [1.278, 10.638, 10.68], [7.59, 6.466, 12.18], [12.721, 12.225, 5.605], [14.06, 4.544, 12.867], [7.514, 13.818, 6.887], [11.082, 12.642, 10.723], [8.316, 7.837, 6.021], [2.682, 2.182, 2.43], [4.035, 10.716, 4.155], [13.816, 13.998, 9.322], [10.668, 5.546, 14.053], [0.28, 6.212, 6.634], [4.584, 1.004, 5.5], [9.601, 11.301, 7.466], [6.103, 4.757, 5.593], [5.941, 3.67, 2.287], [2.963, 13.402, 0.652], [0.624, 7.22, 10.073], [10.502, 0.622, 8.144], [6.126, 14.261, 1.433], [11.911, 3.172, 1.156], [7.826, 0.893, 10.516], [9.181, 10.637, 12.922], [10.431, 3.224, 5.611], [7.472, 12.133, 10.085], [9.162, 14.177, 13.628], [4.035, 4.302, 14.235], [0.02, 4.164, 3.851], [7.338, 6.028, 1.214], [13.088, 9.936, 8.513], [4.489, 2.475, 10.508], [7.454, 10.802, 3.459], [1.589, 1.144, 12.691], [0.841, 10.012, 1.939], [13.88, 3.888, 9.449], [6.148, 8.813, 8.991], [6.046, 9.142, 14.455], [0.823, 8.808, 3.905], [3.581, 7.452, 1.391], [1.064, 13.674, 3.553], [13.608, 1.86, 6.42], [4.286, 12.243, 7.694], [5.091, 8.036, 5.996], [7.035, 2.625, 7.732], [11.192, 7.843, 11.083], [3.929, 5.833, 8.755], [10.165, 6.899, 3.097], [7.166, 2.762, 13.579]], "Te": [[2.901, 2.591, 6.533], [8.977, 6.965, 10.071], [9.681, 11.999, 3.695], [7.756, 2.72, 3.849], [12.873, 7.731, 3.456], [11.325, 1.84, 11.548], [8.191, 8.469, 1.189], [9.91, 4.491, 7.842], [1.715, 8.478, 0.04], [12.76, 0.67, 13.528], [10.493, 7.101, 7.123], [6.083, 11.79, 12.201], [12.092, 11.813, 14.063], [3.835, 13.045, 11.227], [3.949, 4.866, 11.23], [13.212, 2.147, 3.133], [12.36, 9.067, 0.0], [13.232, 12.688, 3.073]]}}, "structure_relaxed_by_dft": {"cubic_cell_side_angstrom": 14.551, "positions_angstrom": {"As": [[9.917, 8.42, 13.402], [8.723, 13.496, 0.643], [0.201, 0.17, 7.911], [3.729, 0.268, 13.397], [13.131, 5.374, 5.399], [9.669, 5.071, 2.063], [2.335, 6.154, 2.141], [6.879, 6.769, 7.289], [9.3, 10.95, 10.576], [6.031, 8.737, 11.987], [1.25, 0.497, 1.666], [5.888, 12.15, 4.638], [11.483, 12.981, 8.285], [12.43, 4.55, 11.516], [7.197, 0.951, 12.454], [6.716, 3.421, 9.63], [11.075, 10.783, 5.481], [2.169, 3.772, 0.88], [5.568, 2.233, 0.677], [0.231, 14.214, 11.813], [13.988, 9.53, 10.598], [13.656, 6.304, 8.834], [5.521, 0.459, 7.728], [11.431, 1.019, 5.919], [2.704, 11.757, 5.879], [6.361, 11.454, 6.981], [0.062, 11.232, 7.745], [5.772, 7.19, 4.084], [13.12, 4.993, 0.787], [3.823, 8.274, 9.259]], "Se": [[4.022, 5.546, 3.716], [1.387, 9.782, 6.331], [9.417, 0.869, 2.031], [3.66, 8.232, 11.731], [14.493, 12.264, 0.156], [2.069, 1.643, 8.424], [1.187, 11.056, 9.938], [7.485, 6.699, 12.343], [12.661, 12.56, 5.481], [14.179, 4.694, 13.157], [7.432, 13.663, 7.208], [11.038, 12.614, 10.641], [8.678, 8.276, 6.621], [2.854, 2.17, 2.491], [4.016, 10.697, 4.176], [13.58, 0.683, 10.0], [10.926, 5.778, 0.063], [0.411, 6.166, 6.776], [4.448, 0.458, 5.54], [9.82, 11.417, 7.498], [6.917, 5.414, 5.198], [6.398, 3.068, 2.809], [2.908, 13.523, 0.719], [0.629, 7.415, 10.322], [10.386, 0.586, 8.023], [6.356, 13.644, 0.597], [12.055, 2.891, 1.343], [8.285, 1.765, 10.472], [9.036, 10.704, 13.013], [10.305, 3.151, 5.438], [7.28, 12.435, 10.497], [9.254, 14.313, 12.983], [4.332, 4.256, 0.005], [0.171, 4.174, 3.986], [7.546, 5.904, 1.291], [12.908, 9.644, 8.434], [4.619, 2.643, 10.527], [7.481, 10.574, 3.659], [1.865, 1.43, 12.416], [0.788, 9.58, 1.766], [13.953, 4.075, 9.707], [6.157, 8.827, 9.389], [5.648, 8.879, 0.154], [1.197, 7.909, 3.437], [2.765, 7.167, 0.01], [1.106, 13.615, 3.612], [13.612, 1.884, 6.655], [4.163, 11.749, 7.878], [5.245, 8.23, 6.247], [6.702, 2.551, 7.383], [11.081, 8.131, 11.23], [3.81, 5.861, 8.823], [10.053, 6.851, 3.684], [7.385, 2.938, 13.805]], "Te": [[2.807, 2.35, 6.128], [8.998, 6.787, 10.333], [9.601, 11.969, 3.633], [7.427, 0.904, 3.601], [12.588, 7.312, 3.636], [11.306, 2.198, 12.089], [7.864, 8.473, 1.205], [9.775, 4.357, 7.624], [0.24, 8.002, 14.378], [13.051, 0.68, 13.57], [10.746, 6.952, 7.487], [6.116, 11.692, 12.637], [12.059, 11.933, 14.017], [3.83, 12.903, 11.607], [3.947, 5.016, 11.271], [13.463, 2.056, 3.349], [11.934, 9.27, 0.388], [13.437, 12.689, 2.655]]}}, "run_times": ["melt and quench on a learned NEP in LAMMPS, and an anneal on PET-MAD-S 1.6, 6 runs (98 to 102 atoms): 1,160 to 1,235 s each on 4 vCPUs (AMD EPYC).", "r²SCAN+rVV10 relaxation in VASP, 6 runs (98 to 102 atoms): 1,445 to 2,760 s each on 16 vCPUs (AMD EPYC, Intel Xeon).", "r²SCAN response to a field in VASP, 3 runs (98 to 102 atoms): 1,243 to 1,997 s each on 16 vCPUs (Intel Xeon).", "r²SCAN+rVV10 force constants in VASP, 3 runs (98 to 102 atoms): 522 to 810 s each on 16 vCPUs (AMD EPYC, Intel Xeon).", "r²SCAN+rVV10 elastic constants in VASP, with no result: 854 s on 16 vCPUs (Intel Xeon).", "HSE06 levels in VASP, 4 runs (98 to 102 atoms): 160 to 257 s each on 16 vCPUs (AMD EPYC, Intel Xeon).", "r²SCAN optical spectrum in VASP, 4 runs (98 to 102 atoms): 516 to 739 s each on 16 vCPUs (AMD EPYC, Intel Xeon).", "r²SCAN+rVV10 elastic constants in VASP, 5 runs (98 to 102 atoms): 639 to 1,255 s each on 16 vCPUs (AMD EPYC, Intel Xeon).", "r²SCAN response to a field in VASP, with no result: 102 s on 16 vCPUs (Intel Xeon)."]}